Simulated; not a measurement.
{"formula": "Mn2Co4Zn2C", "space_group": "I4/mmm", "property": "Bader charges", "method": {"name": "r²SCAN, with Bader's analysis of the density", "program": "our DFT code", "known_error": "In our tests on over 100 crystals, our DFT code's and VASP's mean charges of an element differed by 0.01 e in the median, and by about 0.3 e at most, in perchlorates, where our DFT code's match a calculation with all the electrons."}, "notes": ["A Bader charge is not an oxidation state: in a salt it's usually smaller, and in an alloy it also counts how the atoms share the space.", "Our own script averages the atoms' charges, and gives any maximum of the density on a bond between two like atoms of a non-metal or metalloid to those atoms.", "Electrons between the atoms, as in an electride, count as an atom's unless the density has a maximum there.", "The remaining notes are on the crystal's structure and ground state.", "r²SCAN puts the magnetic metals Cr, Fe and Co too low in energy beside many of their compounds, so one that has been made can seem unstable, most of all where that element is among its competing phases.", "r²SCAN can give a metal moments that are too large, or that the real one lacks, and can choose the wrong order."], "values": {"mean_charges_e": {"Mn": 0.61, "Co": 0.0, "Zn": 0.04, "C": -1.29}, "mean_basin_volumes_Å3": {"Mn": 10.4, "Co": 11.6, "Zn": 12.4, "C": 8.6}}, "structure": {"cell": {"a": 5.382, "c": 6.953}, "sites": [["Mn", "4e", 0, 0, 0.2772], ["Co", "8h", 0.2511, 0.2511, 0], ["Zn", "4d", 0, 0.5, 0.25], ["C", "2a", 0, 0, 0]], "relaxed_in": "r²SCAN", "starting_structure": "a calculated one from the Alexandria database"}, "ground_state": {"method": "r²SCAN", "program": "our DFT code", "energy_above_hull_meV_per_atom": 100, "magnetic_order": "ferromagnetic"}, "run_times": {"this_property": ["Our DFT code, r²SCAN single point with Bader charges (9 atoms, 10×10×10 k-mesh, spin-polarised): 87 s on 4 vCPUs (AMD EPYC)."]}}